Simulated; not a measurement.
{"formula": "Mn3Ir", "space_group": "Pm-3m", "property": "relaxed structure and ground state", "method": {"name": "PBE", "program": "dft", "in_general": "The crystal is relaxed with density functional theory in a plane-wave PAW code, using PBE, a GGA functional, with spin. DFT starts from a learned potential's guess (PET-MAD or PET-OMat) where that lies near the starting structure, and from the starting structure too where the guess goes far. A few collinear magnetic orders are tried wherever a moment survives, and the relaxation keeps the starting symmetry unless such an order lowers it. All this is at 0 K, for perfectly ordered crystals, without zero-point energy, spin–orbit coupling, a Hubbard U or long-range dispersion forces."}, "caution": "Some of these results are doubtful; see the notes after them.", "values": {"volume_Å3_per_atom": 12.52, "density_g_per_cm3": 11.84, "formation_energy_eV_per_atom": -0.176, "band_gap_eV": 0.0, "magnetic_order": "ferrimagnetic", "net_spin_moment_μB_per_formula_unit": 1.47, "largest_atomic_spin_moment_μB": 2.67}, "structure": {"cell": {"a": 3.686}, "sites": [["Mn", "3c", 0, 0.5, 0.5], ["Ir", "1a", 0, 0, 0]], "relaxed_in": "PBE", "starting_structure": "a calculated one from the Alexandria database", "before_relaxation": {"space_group": "Pm-3m", "cell": {"a": 3.694}, "sites": [["Mn", "3c", 0, 0.5, 0.5], ["Ir", "1a", 0, 0, 0]]}}, "notes_on_the_results": {"notes": ["Relaxed Mn₃Ir: space group Pm-3m, 4 atoms in the primitive cell, 12.52 Å³ per atom, 11.84 g/cm³", "Neighbours: Mn has 8 Mn at 2.61 Å and 4 Ir at 2.61 Å [cuboctahedron]. Ir has 12 Mn at 2.61 Å [cuboctahedron]. The shortest Ir–Ir distance is 3.69 Å.", "Formation energy: −0.176 eV per atom, from α-Mn (space group I-43m, taken as ferrimagnetic, unlike the real metal) and fcc Ir (space group Fm-3m).", "Magnetism: ferrimagnetic, with a net moment of 1.47 μB per formula unit (μ₀M = 0.343 T). Spins are opposed in 2/3 of the Mn–Mn pairs at 2.61 Å and in none at 3.69 Å. The moments within atomic spheres, whose radii are about 0.4 of each atom's shortest bond and so grow with it, are Mn 2.04 and −2.67 μB.", "This is the lowest state found from 19 collinear starts. On one structure close to the final one, rougher runs with fewer k-points give the states these energies in meV per Mn, by the share of Mn–Mn pairs that are opposed: this order (2/3 at 2.61 Å and none at 3.69 Å), −234; 2/3 at 2.61 Å and 1/3 at 3.69 Å, −133; half at 2.61 Å and all at 3.69 Å, −92; half at 2.61 Å and 2/3 at 3.69 Å, −73; parallel (1.0 μB on Mn), 0. With each relaxed and with the full k-points, this state lies 194 meV per Mn below parallel spins. The list leaves out further states, from −69 up.", "By our own fit to the orders' energies, the Mn–Mn pairs at 2.61 Å favour opposed spins, yet this order has 1/3 of them parallel. So a non-collinear order, which this search leaves out, is likely to be lower.", "Band gap (PBE): none, so it is a metal. The density of states at the Fermi level, averaged over about 0.1 eV, is 0.81 per eV per atom. Its spin polarisation is 25%, in favour of the minority spin."], "on_the_method": {"caveats": ["Its ground state is ferrimagnetic by opposed spins, unequal in size or number, on sites that are all alike in the starting structure."]}}, "run_times": {"this_calculation": ["PBE single point, 23 runs: from 3 s (4 atoms, 686 k-points, spin-polarised, light settings) to 28 s (8 atoms, 432 k-points, spin-polarised, light settings) on 4 vCPUs, summing to 3.7 min.", "PBE relaxation, 9 runs (spin-polarised): from 6 s (4 atoms, 686 k-points, 4 steps) to 22 s (8 atoms, 384 k-points, 6 steps) on 4 vCPUs (AMD EPYC), summing to 99 s.", "PBE relaxation, 3 runs (spin-polarised): from 13 s (4 atoms, 4,056 k-points, 5 steps) to 18 s (8 atoms, 384 k-points, 10 steps) on 16 vCPUs (AMD EPYC), summing to 46 s.", "PBE single point, 4 runs (4 atoms, spin-polarised): from 5 s (256 k-points) to 24 s (686 k-points, light settings) on 4 vCPUs (AMD EPYC), summing to 57 s.", "PBE single point with band energies (4 atoms, 4,056 k-points, bands at 370 k-points, spin-polarised): 18 s on 4 vCPUs (AMD EPYC).", "Together these used 39 vCPU-minutes."]}}